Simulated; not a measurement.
{"formula": "Li2SeO4·H2O", "space_group": "P2_1", "property": "elastic stiffness", "method": {"name": "r²SCAN, from the stresses under strains of about 1% with the atoms relaxed, at 0 K", "program": "dft", "known_error": "In our tests of r²SCAN on semiconductors and insulators without moments, the bulk modulus was typically 6% from the measured one (167 crystals), and the shear modulus 4%, mostly too high (57)."}, "notes": ["The constants are the independent ones, in Voigt's notation, with x along a and y in the plane of a and b.", "The first three moduli are a polycrystal's, as Hill's means of Reuss's and Voigt's bounds, and they give the sound speeds and the Debye temperature. The hydrostatic bulk modulus is a single crystal's, in the limit of zero pressure. The minimum conductivity is Cahill's estimate of what vibrations alone would carry in the same solid fully disordered, at high temperature, and isn't the crystal's.", "An elastically stable crystal can still have unstable vibrations.", "The remaining notes are on the crystal's structure and ground state.", "The gap in r²SCAN is typically 20 to 30% too narrow, by our tests."], "values": {"bulk_modulus_GPa": 26.4, "shear_modulus_GPa": 17.8, "young_modulus_GPa": 43.5, "poisson_ratio": 0.23, "elastically_stable": true, "elastic_constants_GPa": {"C11": 48.5, "C12": 12.4, "C13": 17.2, "C22": 49.5, "C23": 14.6, "C33": 51.6, "C44": 26.5, "C55": 15.3, "C66": 14.5, "C15": -2.6, "C25": 1.6, "C35": 1.7, "C46": -1.9}, "density_g_per_cm3": 2.6, "hydrostatic_bulk_modulus_GPa": 26.4, "bulk_modulus_bounds_GPa": [26.4, 26.4], "shear_modulus_bounds_GPa": [17.2, 18.3], "universal_anisotropy_index": 0.31, "bulk_over_shear_modulus": 1.49, "young_moduli_along_x_y_z_GPa": [40.8, 43.9, 43.0], "linear_compressibilities_along_x_y_z_per_TPa": [13.2, 13.6, 11.2], "longitudinal_sound_speed_km_per_s": 4.39, "transverse_sound_speed_km_per_s": 2.61, "mean_sound_speed_km_per_s": 2.89, "debye_temperature_K": 385, "minimum_lattice_thermal_conductivity_W_per_m_K": 1.1}, "measured": ["Measured: density 2.56 g/cm³ (monoclinic).", "Measured: density 2.565 g/cm³."], "structure": {"cell": {"a": 5.588, "b": 4.98, "c": 8.411, "beta": 107.28}, "sites": [["Li", "2a", 0.0607, 0, 0.3975], ["Li", "2a", 0.1843, 0.5114, 0.003], ["H", "2a", 0.4574, 0.8762, 0.3215], ["H", "2a", 0.5086, 0.115, 0.4509], ["Se", "2a", 0.2175, 0.012, 0.7924], ["O", "2a", 0.0542, 0.1336, 0.6107], ["O", "2a", 0.109, 0.1399, 0.9379], ["O", "2a", 0.1795, 0.6835, 0.7894], ["O", "2a", 0.4085, 0.9549, 0.4133], ["O", "2a", 0.4884, 0.5957, 0.1738]], "relaxed_in": "r²SCAN", "starting_structure": "a measured one from the Crystallography Open Database"}, "ground_state": {"method": "r²SCAN", "program": "dft", "energy_above_hull_meV_per_atom": 2, "magnetic_order": "none"}, "run_times": {"this_property": ["r²SCAN relaxation in a fixed cell for the elastic constants, 9 runs (20 atoms, 90 k-points): from 17 s (5 steps) to 30 s (6 steps) on 16 vCPUs (AMD EPYC), summing to 3.6 min."]}}